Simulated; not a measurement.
{"formula": "Y4Rh9Ge5", "space_group": "R-3m", "property": "surface energy and work function", "of": {"face": "(1 0 -1 1)", "terminations": ["Y, with Rh at 0.24 Å, Y at 0.48 Å and Rh at 0.75 Å beneath it as cut", "Rh, with Y at 0.19 Å beneath it as cut"]}, "method": {"name": "r²SCAN on a slab", "program": "dft", "known_error": "In our r²SCAN tests, work functions were 0.2 eV too low on average and up to 0.7 (37 faces of 16 crystals), and five elements' mean surface energies within 21% of measurement; compounds' are untested."}, "notes": ["The surface stress is rough: in our test on one face of a metal, it went from 0.8 to 1.9 N/m with the mesh and the thickness.", "The cut breaks 24.8 Y–Rh (3.07 to 3.45 Å), 12.4 Y–Ge (3.20 to 3.26 Å), 9.3 Rh–Rh (2.75 to 2.77 Å), 6.2 Rh–Ge (2.46 to 2.50 Å) and 4.7 Y–Y (3.37 to 3.45 Å) bonds per nm², for the two new faces together.", "The slab's two sides differ, so its energy and stress are their means, and any pair of numbers is in the order of the terminations.", "The slab is bare and stoichiometric. A learned potential (PET-OMat) chose its cut and starting positions, from which r²SCAN relaxed it, with its middle held. A reconstruction may have been missed, and no other thickness was tried."], "values": {"mean_surface_energy_J_per_m2": 1.82, "work_function_eV": [3.32, 3.82], "mean_tensile_surface_stress_averaged_over_directions_N_per_m": 1.1, "outer_atoms_move_out_from_slab_middle_A": [{"Y": -0.41}, {"Rh": -0.09}]}, "structure": {"cell": {"a": 5.537, "c": 34.576}, "sites": [["Y", "6c", 0, 0, 0.3522], ["Y", "6c", 0, 0, 0.4497], ["Rh", "9d", 0.5, 0, 0.5], ["Rh", "18h", 0.1655, 0.8345, 0.7236], ["Ge", "3a", 0, 0, 0], ["Ge", "6c", 0, 0, 0.1112], ["Ge", "6c", 0, 0, 0.222]], "relaxed_in": "r²SCAN", "starting_structure": "a calculated one from the Materials Cloud three-dimensional crystals database, as copied in the data set Massive Atomic Diversity", "slab": {"atoms": 54, "thickness_A": 14.2, "surface_cell": {"a": 5.54, "b": 11.96, "gamma": 103.4}}}, "ground_state": {"method": "r²SCAN", "program": "dft", "energy_above_hull_meV_per_atom": 13, "magnetic_order": "none"}, "notes_on_the_results": {"notes": ["Another cut of this face gives 1.8 J/m², as the mean of its two sides.", "Another cut of this face gives 1.81 J/m²."]}, "run_times": {"this_property": ["The learned potential PET-OMat, first guess at the structure, which DFT may not use (18 atoms): 8 s on 4 vCPUs (AMD EPYC).", "The learned potential PET-OMat, screening and relaxations of candidate slabs, 5 runs: from 74 s (at most 112 atoms, 1 face) to 7.8 min (at most 112 atoms, 13 faces) on 16 vCPUs (AMD EPYC), summing to 19 min.", "r²SCAN relaxation in a fixed cell, 7 runs (cell with vacuum): from 15 s (18 atoms, 49 k-points, 4 steps) to 15 min (108 atoms, 16 k-points, 10 steps) on 16 vCPUs (AMD EPYC), summing to 39 min.", "r²SCAN single point, 13 runs: from 13 s (18 atoms, 100 k-points, cell with vacuum) to 8.1 min (108 atoms, 25 k-points, cell with vacuum) on 16 vCPUs (AMD EPYC), summing to 39 min.", "Together these used 26 vCPU-hours.", "These runs were for 7 cuts of its faces together."]}}